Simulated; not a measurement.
{"step": "Co(iPr-dad)2* → Co(CH3CH(CH3)NCHCHNC(CH3)CH3)(iPr-dad)* + H*", "abbreviations": {"iPr-dad": "1,4-diisopropyl-1,4-diazabutadiene, C8H16N2"}, "face": "CoAl(110)", "about": "Part of a network of reactions for the thermal atomic layer deposition of CoAl on itself. The slab was cut from the crystal at rev-vdW-DF2's lattice (a = 2.839 Å), and is 6.2 Å thick, with its lowest 50% of atoms held and Al and Co outermost. It's the face that NiAl and RhAl have lowest in rev-vdW-DF2, and its surface energy is 5% above that of CoAl's own lowest, (210), at the middle of the film's range of chemical potentials. In rev-vdW-DF2's tests of this slab with Cl, CO and an adatom, a finer k-mesh than the energies' moved an energy of adsorption by up to 0.02 eV (0.8%), a wider cell (where the site was the same) by 0.006 eV (0.3%), and more held layers by 0.04 eV (1.9%), where the percentages are of those energies' mean size. The clean slab has no moment in rev-vdW-DF2, but r²SCAN+rVV10 has a magnetic state that is 41 meV an atom lower, which isn't used.", "method": "Plane-wave PAW DFT in our DFT code. rev-vdW-DF2 made the structures and vibrations, from starts that learned potentials proposed, and r²SCAN+rVV10, optB88-vdW and RPBE are single points on those structures. optB88-vdW is close kin to rev-vdW-DF2, so their agreement shows little, and RPBE has no dispersion, so it binds large fragments too weakly. A star marks what is adsorbed. Each fragment is alone in its cell on a clean face, where a film that grows is crowded and rough. Energies are electronic, with no zero-point energy unless they say so. The slab is Al56Co56, with its lowest 56 atoms held, in a cell of 1.60 nm² by 27.5 Å, with a dipole correction. Its k-mesh is 2×2 shifted for structures and 2×2 shifted for energies, which are extrapolated from a Gaussian smearing of 0.2 eV. Each energy had a search for lower electronic states. rev-vdW-DF2's also tested for a magnet, and the other methods have spin only where it found one. Wavenumbers are with the slab held still, so by the reduced mass the stretch of a bond to one of its atoms is too low, by up to about half where that atom is much the lighter. Reactants and products are each at their lowest found, and apart, from runs that aren't among those timed here. For a metal complex that any cycle doses, a whole silane, H2, O2, O3 and N2O, that is only among the forms in which it lands from the gas. Free molecules and solids were relaxed in rev-vdW-DF2 too, in cells and meshes of their own, and each method has one cutoff for them and the slab. Atoms count as bonded within 1.22 times the sum of their covalent radii plus 0.1 Å, and hollows of different stacking aren't told apart.", "search": "The learned potential PET-MAD began 18 scans and 40 guesses with the bonds half made, and refined the lowest, which it also tried at 24 other places. Another learned potential climbed from 32 copies of the lowest tops. DFT tried 4 of the lowest paths, and a lower one may exist. Moves between sites and conformers are taken to be faster than the step. One calculator jumped between all these structures, which is the likely cause of any warning on its trajectory's energy.", "known_errors": ["Against 15 barriers of small molecules on Ru, Rh, Ir and NiAl, derived from measurements (three are those of functionals that match molecular beams, one of them RPBE), the mean absolute error was 0.41 eV (46% of the mean size) in rev-vdW-DF2, 0.50 (55%) in r²SCAN+rVV10, 0.35 (39%) in optB88-vdW and 0.16 (18%) in RPBE. On average rev-vdW-DF2 put the 7 from the gas 0.56 eV (77%) too low, the 5 splittings on the surface 0.29 eV (31%) too low and the 3 recombinations 0.28 eV (22%) too high. In rev-vdW-DF2, 29 differences between them of over 0.2 eV (0.87 on average) were 58% off, and 86% had the right sign. So rev-vdW-DF2 missed our pass mark (0.2 eV and 25%, with differences under 50% off and 85% right in sign). RPBE met it. Trends between faces are barely tested. No measured case had a halogen, a precursor or a large ligand, or was on Mo or a silicide.", "In all 26 whole reactions that were checked against tabulated enthalpies (of metal halides, carbonyls and RuO₄), all four methods put the way from the gaseous precursor to the film too far uphill, by a mean 1.6 to 1.9 eV a molecule (47% to 57% of the mean size). Their spread doesn't show this error, and how it's shared among the steps is unknown.", "A random 162 steps were searched again on PET-MAD alone, about three times as hard and from another seed. In rev-vdW-DF2 its top was over 0.1 eV lower (about 14% of a typical barrier) in 24, and that much higher in 11. Only 10 of the lower ones were converged saddles that lead to the products, and those were at most 0.5 eV lower.", "As a test of the program alone, VASP made r²SCAN+rVV10 single points on the same structures for 1099 steps of smaller fragments without spin. Its barriers differed from our DFT code's by a mean 0.004 eV (0.6% of their mean size), and by at most 0.03."], "outcome": "The top is a saddle that was converged on DFT's forces, with a negative curvature along its mode. DFT relaxations from its two sides gave the structures before and after it. Those could stop at 0.05 eV/Å, so either may be a shelf and no true minimum.", "top_above_the_reactants_eV": {"rev-vdW-DF2": 0.41, "r²SCAN+rVV10": 0.56, "optB88-vdW": 0.46, "RPBE": 0.22, "range": "0.34 eV, 82% of their mean size (0.15 eV without RPBE)"}, "top_above_the_free_molecule_eV": {"rev-vdW-DF2": -1.92, "r²SCAN+rVV10": -1.91, "optB88-vdW": -1.85, "RPBE": 1.64, "range": "3.56 eV, 195% of their mean size (0.07 eV without RPBE)", "signs": "differ, but only by RPBE's"}, "reaction_energy_eV": {"rev-vdW-DF2": -1.91, "r²SCAN+rVV10": -1.88, "optB88-vdW": -1.72, "RPBE": -1.75, "range": "0.19 eV, 10% of their mean size (0.19 eV without RPBE)", "signs": "agree"}, "rates": {"about": "By transition-state theory, at kT/h over the highest in free energy of the top and the two sides, with no tunnelling, diffusion or count of equivalent paths. Where two fragments meet, a constant is per site, and is to be multiplied by both coverages. The adsorbate's atoms vibrate harmonically on a rigid slab, with imaginary modes and those under 50 cm⁻¹ raised to that, which understates the entropy of what is loosely bound.", "°C": [200, 300, 400], "forward": {"rev-vdW-DF2_zero_point_change_to_the_top_eV": -0.15, "rev-vdW-DF2_prefactor_over_the_top_at_300_°C_per_s": "7.8e+12", "log10_rate_constant_per_s": {"rev-vdW-DF2": [10.1, 10.6, 11.0], "r²SCAN+rVV10": [8.5, 9.3, 9.9], "optB88-vdW": [9.5, 10.2, 10.6], "RPBE": [12.1, 12.3, 12.5], "range": [3.6, 3.0, 2.6], "range_without_RPBE": [1.6, 1.3, 1.1]}}, "backward": {"rev-vdW-DF2_zero_point_change_to_the_top_eV": 0.09, "rev-vdW-DF2_prefactor_over_the_top_at_300_°C_per_s": "1.4e+12", "log10_rate_constant_per_s": {"rev-vdW-DF2": [-13.5, -9.1, -5.9], "r²SCAN+rVV10": [-14.8, -10.1, -6.8], "optB88-vdW": [-12.1, -7.9, -4.9], "RPBE": [-9.8, -6.0, -3.3], "range": [5.0, 4.1, 3.5], "range_without_RPBE": [2.7, 2.2, 1.9]}}, "from_the_gas": {"about": "Of an ideal gas that is trapped at every collision, and then either leaves or takes this step, on 15 sites a nm².", "collisions_per_site_and_s_at_10_Pa": [4400.0, 4000.0, 3700.0], "log10_chance_per_collision": {"rev-vdW-DF2": [0.0, 0.0, 0.0], "r²SCAN+rVV10": [0.0, 0.0, 0.0], "optB88-vdW": [0.0, 0.0, 0.0], "RPBE": [-26.3, -23.4, -21.4], "range": [26.3, 23.4, 21.4], "range_without_RPBE": [0.0, 0.0, 0.0]}}}, "in_rev-vdW-DF2": {"apart": {"Co(iPr-dad)2*": "Co to 1 Al and 1 Co; N to 1 Co; C to 1 Al and 1 Co; N to 1 Al; C to 1 Co", "Co(CH3CH(CH3)NCHCHNC(CH3)CH3)(iPr-dad)*": "Co to 2 Al and 2 Co; N to 1 Co; C to 1 Al and 1 Co (×2); C to 1 Co (×2); N to 1 Al and 1 Co (×2)", "H*": "H to 2 Co"}, "along_the_path": {"before": {"eV_against_the_top_on_the_structures_mesh": -0.16, "parting_C32–H33_Å": 1.19, "bonded": "Co to 2 Al; H to 1 Co; N to 1 Al; C to 1 Co (×2); N to 1 Co"}, "top": {"eV_against_the_top_on_the_structures_mesh": 0.0, "parting_C32–H33_Å": 1.57, "bonded": "Co to 1 Al; H to 1 Co; N to 1 Al; C to 1 Co; C to 1 Al and 1 Co; N to 1 Co"}, "after": {"eV_against_the_top_on_the_structures_mesh": -0.38, "parting_C32–H33_Å": 3.06, "bonded": "Co to 1 Al; H to 2 Co; N to 1 Al; C to 1 Co; C to 1 Al and 1 Co; N to 1 Co"}}, "at_the_top": {"bonds_to_the_slab_Å": {"Co1–Al(s)": [2.94], "H33–Co(s)": [1.58], "N38–Al(s)": [2.39], "C39–Co(s)": [2.05], "C41–Co(s)": [2.12], "C41–Al(s)": [2.47], "N43–Co(s)": [1.97]}, "own_bonds_Å": {"C2–C6": 1.53, "C6–C8": 1.53, "Co1–N12": 1.98, "C6–N12": 1.49, "N12–C13": 1.34, "C13–C15": 1.38, "Co1–N17": 1.96, "C15–N17": 1.33, "N17–C18": 1.48, "C18–C20": 1.53, "C18–C24": 1.54, "C28–C32": 1.51, "C32–C34": 1.5, "Co1–N38": 1.97, "C32–N38": 1.36, "N38–C39": 1.42, "C39–C41": 1.45, "Co1–N43": 1.97, "C41–N43": 1.45, "N43–C44": 1.52, "C44–C46": 1.52, "C44–C50": 1.53}, "bader_charge_e": -0.86, "bader_charges_e": {"Co1": 0.8, "C2": 0.01, "C6": 0.3, "C8": 0.01, "N12": -1.04, "C13": 0.46, "C15": 0.47, "N17": -1.03, "C18": 0.34, "C20": 0.03, "C24": 0.02, "C28": 0.01, "C32": 0.46, "C34": 0.02, "N38": -1.18, "C39": 0.19, "C41": 0.03, "N43": -0.95, "C44": 0.28, "C46": 0.01, "C50": 0.01}, "work_function_eV": {"clean": 5.01, "with_it": 3.54}, "d_band_centre_of_the_bonded_atoms_when_clean_eV": -0.72, "largest_move_of_a_slab_atom_Å": 0.29, "wavenumbers_cm-1": "334i 48 52 59 70 84 87 104 108 119 132 139 144 158 164 171 179 184 195 208 211 233 239 242 249 258 261 262 280 287 295 303 319 327 331 359 373 396 401 422 427 429 450 470 494 514 523 537 573 593 604 619 635 714 736 759 780 809 812 816 847 854 864 889 890 904 910 917 919 921 922 931 948 962 975 993 1034 1062 1069 1079 1084 1089 1094 1131 1138 1144 1150 1154 1173 1195 1224 1229 1242 1250 1269 1291 1297 1299 1331 1333 1340 1342 1348 1352 1358 1360 1361 1362 1371 1402 1411 1417 1421 1423 1423 1426 1427 1434 1435 1438 1443 1449 1449 1460 1471 1487 1501 1522 2565 2624 2919 2920 2922 2927 2927 2931 2951 2954 2978 2978 2980 2982 2986 2991 2994 2998 3000 3003 3014 3016 3017 3023 3039 3040 3058 3070 3080 3089 3097", "structure_Å": "Co1 0.00 0.00 2.57; C2 4.07 0.92 3.21; H3 3.57 1.85 2.91; H4 5.04 0.87 2.68; H5 4.27 0.96 4.29; C6 3.22 -0.29 2.83; H7 3.16 -0.33 1.71; C8 3.85 -1.61 3.27; H9 4.85 -1.72 2.82; H10 3.97 -1.66 4.37; H11 3.24 -2.47 2.95; N12 1.82 -0.16 3.32; C13 1.82 -0.12 4.66; H14 2.74 -0.19 5.24; C15 0.59 -0.02 5.28; H16 0.48 -0.05 6.37; N17 -0.46 0.08 4.47; C18 -1.77 0.07 5.16; H19 -2.54 0.18 4.38; C20 -2.02 -1.25 5.91; H21 -1.38 -1.32 6.80; H22 -1.80 -2.12 5.28; H23 -3.07 -1.31 6.24; C24 -1.89 1.22 6.17; H25 -1.30 1.01 7.08; H26 -2.94 1.33 6.49; H27 -1.55 2.18 5.76; C28 -2.54 -3.45 3.10; H29 -2.87 -3.18 4.11; H30 -2.30 -4.52 3.09; H31 -3.40 -3.31 2.42; C32 -1.32 -2.66 2.68; H33 -1.20 -3.32 1.26; C34 0.00 -3.12 3.24; H35 0.07 -4.22 3.22; H36 0.83 -2.69 2.67; H37 0.10 -2.78 4.29; N38 -1.41 -1.35 2.33; C39 -2.67 -0.79 2.00; H40 -3.55 -1.22 2.49; C41 -2.64 0.64 1.81; H42 -3.50 1.18 2.23; N43 -1.36 1.29 1.97; C44 -1.40 2.65 2.62; H45 -1.51 3.40 1.79; C46 -0.08 3.01 3.29; H47 0.08 2.48 4.24; H48 0.76 2.78 2.62; H49 -0.07 4.10 3.48; C50 -2.65 2.97 3.46; H51 -2.93 2.19 4.16; H52 -2.45 3.89 4.03; H53 -3.51 3.19 2.80; Al(s) -0.71 -1.34 0.04; Co(s) -0.81 -3.77 -0.20; Co(s) -3.04 -0.42 0.02; Al(s) -3.20 2.06 -0.14; Co(s) -0.77 1.16 0.09"}}, "notes": ["Co(iPr-dad)2* is taken as it lands from the gas, with no full bond from its Co to the slab. A form with one may be much lower, and may be the one in which it lands on another face.", "Whatever has over nine atoms other than H is in a wider cell than the rest. Each energy is taken against its own cell's clean slab.", "In RPBE the reactant lies above the free molecule at this structure, so that method's rates here mean little."], "doubts": ["Some of these results are doubtful; see the notes after them."], "notes_on_the_results": {"doubts": ["Co(CH3CH(CH3)NCHCHNC(CH3)CH3)(iPr-dad)* had the program's warning on its electronic state: unconfirmed nonmagnetic state.", "The top had the program's warning on its electronic state: unconfirmed state."]}, "run_times": ["a search for a fragment's poses with the learned potential PET-MAD (165 atoms): 2,307 s on 16 vCPUs (AMD EPYC).", "a search for a step's saddles with the learned potential PET-MAD (165 atoms): 901 s on 16 vCPUs (AMD EPYC).", "rev-vdW-DF2 search for a saddle and its ends in our DFT code, with the learned potential PET-MAD choosing the steps, 2 runs (165 atoms): 5,507 to 6,003 s each on 16 vCPUs (AMD EPYC, Intel Xeon).", "rev-vdW-DF2 relaxation of a slab in our DFT code (112 atoms): 90 s on 16 vCPUs (AMD EPYC).", "rev-vdW-DF2 single point on a slab in our DFT code, with a search for lower electronic states, 3 runs (112 to 165 atoms): 52 to 4,862 s each on 16 vCPUs (AMD EPYC, Intel Xeon).", "r²SCAN+rVV10 single point on a slab in our DFT code, with a search for lower electronic states, 2 runs (112 to 165 atoms): 224 to 635 s each on 16 vCPUs (AMD EPYC, Intel Xeon).", "optB88-vdW single point on a slab in our DFT code, with a search for lower electronic states, 2 runs (112 to 165 atoms): 51 to 119 s each on 16 vCPUs (AMD EPYC, Intel Xeon).", "RPBE single point on a slab in our DFT code, with a search for lower electronic states, 2 runs (112 to 165 atoms): 46 to 48 s each on 16 vCPUs (AMD EPYC).", "searches for saddles and their ends with a learned potential, and not DFT (165 atoms): 25 s on one shared H100.", "rev-vdW-DF2 force constants of an adsorbate by finite differences in our DFT code, 9 runs (165 atoms): 1,469 to 5,823 s each on 16 vCPUs (AMD EPYC, Intel Xeon)."]}